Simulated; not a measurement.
{"formula": "Na6AuF12", "space_group": "P-1", "property": "relaxed structure and formation energy", "method": {"name": "r²SCAN", "program": "our DFT code", "known_error": "On oxides and halides in our tests, it missed measured formation enthalpies by 0.07 eV per atom and volumes by 1% on average. Its competing phases and elements may have used any of our builds. Put on one zero, their energies agreed within 0.13 meV per atom in nine of ten, but about one magnetic run in fifty ended in another state."}, "notes": ["A learned potential took the relaxation's first steps, and DFT finished it. No distortion of lower symmetry was looked for, except any that an order of spins or orbitals brings, so the crystal may be unstable against one.", "The values with spin–orbit coupling rest on a further run, with no atom moved and the spins started along c. All the others leave it out. In our tests on six compounds, our DFT code and VASP differed by 0.01 eV per atom on average in the coupling's effect on the formation energy.", "The hull is built from a list of measured and predicted phases of these elements, in the same method. Most of those were relaxed by a learned potential and then loosely by DFT, which in a few left the potential's cell as it was.", "In our tests the cohesive energies of 22 transition metals missed by 0.4 eV per atom on average, and a compound carries its elements' errors in proportion.", "A label such as Na1 counts that element's sites, in the structure's order.", "The formation energy is relative to bcc Na, fcc Au and F₂ molecules.", "Our list of phases has no other structure of this formula, so none was compared.", "Where the moments lie on non-metals, the gap in r²SCAN can be far narrower than a hybrid functional's.", "r²SCAN can choose the wrong magnetic order, or give one to a crystal that really has none."], "caution": "Some of these results are doubtful; see the notes after them.", "structure": {"cell": {"a": 6.22, "b": 6.241, "c": 6.983, "alpha": 73.37, "beta": 84.15, "gamma": 89.21}, "sites": [["Na", "2i", 0.1106, 0.3547, 0.3844], ["Na", "2i", 0.3476, 0.6341, 0.8452], ["Na", "2i", 0.4593, 0.7481, 0.3531], ["Au", "1a", 0, 0, 0], ["F", "2i", 0.0282, 0.281, 0.0558], ["F", "2i", 0.0654, 0.8721, 0.2717], ["F", "2i", 0.2325, 0.524, 0.5991], ["F", "2i", 0.2994, 0.0075, 0.9036], ["F", "2i", 0.3559, 0.5506, 0.1662], ["F", "2i", 0.4174, 0.1128, 0.4023]], "relaxed_in": "r²SCAN", "before_relaxation": {"source": "a calculated one from the Alexandria database", "space_group": "R-3", "cell": {"a": 10.109, "c": 9.801}, "sites": [["Na", "18f", 0.0234, 0.2354, 0.6306], ["Au", "3a", 0, 0, 0], ["F", "18f", 0.0215, 0.1699, 0.8873], ["F", "18f", 0.0205, 0.2282, 0.3975]]}}, "values": {"formation_energy_eV_per_atom": -2.193, "energy_above_hull_meV_per_atom": 49, "cohesive_energy_eV_per_atom": 3.27, "band_gap_eV": 1.1, "gap_is_direct": false, "least_direct_gap_eV": 1.12, "density_g_per_cm3": 3.62, "volume_Å3_per_atom": 13.6, "magnetic_order": "ferromagnetic", "kind_of_order_is_decided_in_this_method": false, "net_moment_μB_per_formula_unit": 1.0, "formation_energy_with_spin_orbit_eV_per_atom": -2.207, "band_gap_with_spin_orbit_eV": 1.11, "dimensions_of_bonding": 3, "is_polar": false, "nearest_neighbours_Å": {"Au–F": 1.91, "F–F": 2.01, "Na–F": 2.16}, "neighbours": {"Na1": "6 F at 2.16 to 2.57 Å [1 more F at 3.11 Å]", "Na2": "7 F (6 at 2.16 to 2.49 and 1 at 2.94 Å)", "Na3": "7 F at 2.18 to 2.63 Å", "Au": "6 F (2 at 1.91 and 4 at 1.92 Å) [AuF₆ octahedron, angles 85 to 95°]", "F1": "1 Au at 1.92 Å and 3 Na (1 at 2.46, 1 at 2.57 and 1 at 2.94 Å)", "F2 and F4": "1 Au at 1.91 to 1.92 Å and 2 Na at 2.40 to 2.63 Å", "F3": "5 Na at 2.21 to 2.53 Å", "F5": "4 Na (2 at 2.16, 1 at 2.17 and 1 at 2.18 Å)", "F6": "1 F at 2.01 Å and 4 Na at 2.32 to 2.41 Å"}, "shortest_distances_of_other_pairs_Å": {"Na–Na": 2.99, "Na–Au": 3.44}, "lowest_mixture_of_other_formulas": [{"formula": "NaF", "space_group": "Fm-3m", "share_of_atoms": 0.526, "formation_energy_eV_per_atom": -2.951, "structure_is_from": "the Materials Project"}, {"formula": "NaAuF6", "space_group": "R-3", "share_of_atoms": 0.421, "formation_energy_eV_per_atom": -1.629, "structure_is_by_analogy": true}, {"formula": "F2", "space_group": "C2/c", "share_of_atoms": 0.053, "formation_energy_eV_per_atom": -0.048, "structure_is_from": "the Materials Project"}], "energy_above_that_mixture_meV_per_atom": 49}, "notes_on_the_results": {"notes": ["A rougher run with slight opposed spins ended close enough in energy to parallel spins that those may not be the lowest, so the kind of order isn't decided.", "The crystal's relaxation moved far from the starting structure.", "The crystal's relaxation began in space group R-3 with 19 atoms in the primitive cell, and didn't keep that symmetry.", "Through its 6 F, Na1 shares edges with 7 Na, and corners with 3 Na (Na–F–Na 131 to 171°) and 2 Au. Through its 7 F, Na2 shares edges with 8 Na and 1 Au, and corners with 2 Na and 1 Au. Through its 7 F, Na3 shares edges with 8 Na, and corners with 3 Na and 2 Au. Through its 6 F, Au shares edges with 2 Na, and corners with 10 Na.", "The band gap is indirect, from the zone-boundary point k = (0.5, 0, 0.5) to the zone-boundary point k = (0, 0, 0.5). Both edges of the gap belong to the minority spin. The least direct gap within one spin lies at the zone-boundary point k = (0, 0, 0.5). Here k is in the reciprocal axes of the conventional cell."]}, "run_times": {"relaxation_and_ground_state": ["The learned potential PET-MAD, first guess at the structure, which DFT may not use (19 atoms): 10 s on 4 vCPUs (Intel Xeon).", "Our DFT code, r²SCAN single point, 2 runs (19 atoms): 10 s (81 k-points, light settings) and 32 s (54 k-points, spin-polarised) on 4 vCPUs (Intel Xeon).", "Our DFT code, r²SCAN single point, 14 runs: from 5 s (19 atoms, 325 k-points) to 2.4 min (19 atoms, 325 k-points, spin-polarised) on 16 vCPUs, summing to 7.2 min.", "Our DFT code, r²SCAN relaxation, 2 runs (19 atoms, spin-polarised): 35 s (160 k-points, 6 steps) and 3.8 min (325 k-points, 18 steps) on 16 vCPUs (Intel Xeon).", "Our DFT code, r²SCAN single point with band energies, 3 runs (19 atoms, spin-polarised): from 11 s (24 k-points, bands at 16 k-points) to 2.0 min (325 k-points, bands at 156 k-points) on 16 vCPUs (Intel Xeon), summing to 3.6 min.", "Our DFT code, r²SCAN+SOC single point with band energies (19 atoms, 24 k-points, bands at 16 k-points): 29 s on 16 vCPUs (Intel Xeon).", "Together these used 4.3 vCPU-hours."]}}